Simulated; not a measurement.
{"formula": "MnGeAs2", "space_group": "I-42d", "property": "each d shell's own U and V, and the gap and moments with them", "method": {"name": "linear response for U and V in r²SCAN, starting from the crystal as relaxed in r²SCAN", "program": "dft", "settings": {"element": "Mn"}, "run_in": "r²SCAN+U+V", "as_run": ["The DFT code calculated U and V by linear response in r²SCAN, from small finite shifts of the levels, in the ground state's magnetic order and with no atom moved, and repeated that until they were self-consistent."], "by_quantity": ["band gap, spin moment of Mn: r²SCAN with its own U and V"], "in_general": "U, the repulsion within a d shell, and V, that with the ligands' p shells, come from their occupations' response to shifted levels, self-consistently in r²SCAN, on the ground state's structure and magnetic order. A U belongs to its functional and orbitals, here the 2+ ions'. Gaps missed measured ones by 0.4 eV on average in chlorides, bromides and chalcogenides, and 1 in oxides. MnF₂'s is over 3 eV too narrow. The DFT code calculates the states, their responses and each U and V. Our own scripts take means, gaps and orbitals' shares from its outputs, and the middle of any V that it gives only as a range.", "caveats": ["U and V are calculated, but the orbitals on which they act were chosen here partly for giving gaps nearer to some measured ones, perhaps including this crystal's."]}, "notes": ["The DFT code calculated U and V by linear response in r²SCAN, from small finite shifts of the levels, in the ground state's magnetic order and with no atom moved, and repeated that until they were self-consistent."], "structure": {"cell": {"a": 5.823, "c": 11.066}, "sites": [["Mn", "4a", 0, 0, 0], ["Ge", "4b", 0, 0, 0.5], ["As", "8d", 0.2619, 0.25, 0.125]], "relaxed_in": "r²SCAN", "starting_structure": "a calculated one from the Alexandria database"}, "values": {"mean_U_by_linear_response_in_r²SCAN_in_eV": 5.66, "mean_V_to_the_ligands_by_linear_response_in_r²SCAN_in_eV": 0.45, "band_gap_by_r²SCAN+U+V_in_eV": 1.42, "band_gap_by_r²SCAN+U_with_its_own_U_and_no_V_in_eV": 1.39, "largest_moment_of_an_atom_by_r²SCAN+U+V_in_μB": 4.43}, "notes_on_the_results": {"notes": ["U: Mn 5.66 eV. V: Mn–As 0.45 eV at 2.52 Å.", "Raising the d levels of one Mn atom drives electrons out of its shell at 0.0648 per eV with the potential held, and at 0.0481 once the other electrons have responded. U is roughly the difference of those two rates' reciprocals.", "Occupations of the natural d orbitals, out of 1: Mn, 5.15 electrons, majority 0.99 × 5 and minority 0.08, 0.06 × 2, 0.01 × 2.", "Band gap: U and V give 1.42 eV, the same U alone gives 1.39 eV, and plain r²SCAN gives 1.08 eV.", "Moments within atomic spheres, with U and V, with the same U alone and with neither, in turn: Mn 4.43, 4.45 and 4.08 μB.", "Within 0.3 eV of the k-mesh's band edges, the valence band is 80% As p and 12% Mn d, and the conduction band 43% As p, 5% Mn d and 51% other orbitals. Here d is counted on the 2+ ions' orbitals, and the other orbitals are all the rest, such as s bands and the other cations' empty shells."]}, "run_times": {"this_calculation": ["r²SCAN+U+V self-consistent Hubbard parameters by finite-difference linear response in the cell and a supercell, with ground states and bands (64 atoms, 1 k-point, spin-polarised): 4.5 min on 60 vCPUs (AMD EPYC)."]}}